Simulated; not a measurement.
{"title": "HF breaking the Si–O back bond of (*O)₃Si(OH), with a neighbouring group of the surface as the proton's relay, on amorphous SiO₂ with 4.1 OH per nm², at site 1", "sort": "cleavage of a back bond", "process": "chemical etching, by neutral molecules or atoms in a vacuum, with no ions, light or solvent", "equation": "(*O)₃Si(OH) + HF(g) → (*O)₂SiF(OH) + *OH", "notation": "A star marks an atom that is bound to the rest of the solid, a dot a dangling bond, and (g) one molecule or atom in the gas.", "surface": "amorphous SiO₂ with 4.1 OH per nm². The values are those of this slab's site 1 alone, and a glass's other sites can differ widely, even with the same formula.", "molecules": ["HF, hydrogen fluoride"], "series": [{"series": "A molecule breaks one of a surface atom's bonds (the proton's relay: a group of the surface; the surface: amorphous SiO₂ with 4.1 OH per nm²; the site: 1; the bond: to *O (a back bond); the atom's end groups: (OH); the atom's bonds to the solid: 3)", "what_changes": "the etchant", "here": "HF"}, {"series": "A molecule breaks one of a surface atom's bonds (the etchant: HF; the surface: amorphous SiO₂ with 4.1 OH per nm²; the site: 1; the bond: to *O (a back bond); the atom's end groups: (OH); the atom's bonds to the solid: 3)", "what_changes": "the proton's relay", "here": "a group of the surface"}, {"series": "A molecule breaks one of a surface atom's bonds (the etchant: HF; the proton's relay: a group of the surface; the surface: amorphous SiO₂ with 4.1 OH per nm²; the site: 1; the bond: to *O (a back bond); the atom's bonds to the solid: 3)", "what_changes": "the atom's end groups", "here": "(OH)"}, {"series": "A molecule breaks one of a surface atom's bonds (the etchant: HF; the proton's relay: a group of the surface; the atom's end groups: (OH); the atom's bonds to the solid: 3; the kind of bond: one to the solid)", "what_changes": "the surface and its site, and where an atom has unlike bonds the one that breaks", "here": "amorphous SiO₂ with 4.1 OH per nm²; site 1; (*O)₃Si(OH); bond to *O (a back bond)"}], "method": {"slab": "The slab was cut from a glass that the learned potential PET-MAD-S 1.6 quenched from the melt, and that r²SCAN+rVV10 relaxed to zero stress. Its lower part is held, and the cut bonds there are capped with H or OH. That potential chose which silanols to condense, and annealed the top, and r²SCAN+rVV10 then chose among several forms. For this record DFT relaxed all but the 34 held atoms of the slab's 101 (Si₂₉H₁₂O₆₀), in a periodic cell of 12.05 by 12.04 Å at 91° (1.45 nm²) that is 25 Å high.", "dft": "Plane-wave PAW DFT, with a cutoff of 570 eV (around which the plane waves fade out), the Γ point alone, Gaussian smearing of 0.01 eV and a dipole correction. Each gas is one molecule in a box, at the same cutoff. Structures were converged on r²SCAN+rVV10's own forces, to 0.03 eV/Å unless a doubt says otherwise, by our optimiser, in which a learned potential only chooses the next point. Each energy is then a single point with a search for lower electronic states, magnetic ones included. The values in HSE06-D3(BJ), rev-vdW-DF2, RPBE and ωB97M-V are such single points on r²SCAN+rVV10's structures, and not those methods' own minima or saddles. RPBE has no dispersion term, so can put a state that dispersion binds, as it does a large adsorbed molecule, far too high.", "search": "Paths were searched with the potential PET-MAD (PET-MAD-S 1.6, learned from r²SCAN without spin), with D3(BJ) added. From 4 choices of reacting atoms it relaxed 158 poses with the bonds half made, tried to climb from 8 of them to saddles, and drove the bonds from 16 other starts, and found 13 paths, repeats included. 5 of the lowest paths were then tried in DFT. The record gives one that runs downhill from the gas if there is one, and otherwise the lowest, preferring those without side reactions. Each saddle has a negative curvature in DFT, and was followed down on both sides. A lower path, or another reaction altogether, may exist. Any barrier between the gas and the path's start wasn't searched for in DFT. Beside those counts, a second search from 26 new starts, with another learned potential, offered DFT two further paths. Paths were only sought at the bonds that have a relay nearby, but products at any of the site's like bonds.", "clusters": "A value “on a cluster” is the slab's in ωB97M-V, plus the named method's less ωB97M-V's on H11FO5Si3, which is cut from each structure around the reacting atoms, with H on its 8 cut bonds. A gas is its own cluster. Those runs are the DFT code's, all-electron and scalar-relativistic, with the functionals in x2c-TZVPPall with added diffuse functions, and with no counterpoise correction. CCSD(T) is on restricted Hartree–Fock orbitals, with a frozen core and frozen natural orbitals, in x2c-TZVPPall, and MP2 adds the step to x2c-QZVPPall with diffuse functions, without extrapolating. Whatever the cluster leaves out, such as most of a molecule's binding by dispersion, stays the hybrid's. As a test of the cut, the change from r²SCAN+rVV10 to ωB97M-V in the barrier differs by 0.09 eV between cluster and slab, or 9% of that value. The lowest product has a cluster of its own, around its reacting atoms and any other changed bonds, which is cut from the surface before the step too. No test of that cut is given.", "zero_point_terms": "They are harmonic, from the vibrations of 12 atoms at and around the reacting bonds, with all the others held.", "warnings": "The optimiser's points go through the program's interface for dynamics, which can warn of a trajectory's energy whenever the search jumps to an unrelated structure. A real change of electronic state at a given structure shows against its single point, and is then listed as a doubt."}, "known_errors": ["Where 17 saddles from the same search were set against experiments, mostly for small molecules on silicon and metals, r²SCAN+rVV10's energy from the gas was off by 0.38 eV on average (70% of their mean size), and too low in 16. Against seven measured activation energies of eliminations from silanes, halodisilanes and germanes in the gas, r²SCAN+rVV10 with zero-point terms was off by 0.18 eV on average (8%), and missed our mark on the changes between like reactions (0.28 eV off, or about 100% of their mean size). On those molecules ωB97M-V (7%) and CCSD(T) (5%) met our marks. The highest step of one atom's removal didn't predict the measured activation energies of eight whole etches of Si and SiO₂, and missed our mark. Three of those, all by halogens or their atoms, had a stage for which no path to a stable product was found, and the other five were off by 0.8 eV on average (about 80%).", "In a random 44 steps with a whole barrier, a harder search from another seed moved that by a mean 0.04 eV (3%), and lowered no highest saddle by over 0.05 eV, but in two it found only a barrier 0.3 or 0.5 eV (5 or 48%) higher. Of eight with a partial or stray path, it lowered one by 1.05 eV (75% of those barriers' mean). Of 11 with no barrier, it gave a saddle in one. ", "Energies are electronic ones, extrapolated to no smearing, with no zero-point, thermal or entropy terms and no spin–orbit coupling. They hold for this slab and coverage, and the slab's size wasn't varied for this case."], "doubts": ["This is one patch of 1.5 nm² of one glass, whose sites differ from each other and from other patches'. It has strained small rings, and hollows about 5 Å deep."], "reacting_bonds": {"mechanism_searched": "The reacting Si atom gains F, and the O atom from which it parts gains H. The proton goes by way of a neighbouring group of the surface, which takes it and gives up one of its own.", "site_and_mechanism": "by a relay", "bonds_to_form": ["Si74–F102", "O96–H103", "O63–H97"], "bonds_to_break": ["F102–H103", "O96–H97", "Si74–O63"]}, "outcome": "One saddle was found on the path.", "values": [{"quantity": "barrier", "definition": "The energy of the saddle less that of the adsorbed complex. The path itself starts 0.17 eV above the latter, and no barrier between those two was calculated.", "eV": {"r²SCAN+rVV10": 0.98, "CCSD(T) on a cluster": 1.12, "HSE06-D3(BJ)": 1.16, "rev-vdW-DF2": 1.02, "RPBE": 1.22, "ωB97M-V": 1.02}, "agreement": "The slab's 4 methods with dispersion span 0.18 eV, or 18% of r²SCAN+rVV10's value.", "zero_point_term_to_add_eV": {"r²SCAN+rVV10": 0.01}}, {"quantity": "saddle's energy from the gas", "definition": "The energy of the saddle less that of the reactants apart. It's negative where the saddle lies below the gas's level.", "eV": {"r²SCAN+rVV10": 0.2, "CCSD(T) on a cluster": 0.44, "HSE06-D3(BJ)": 0.42, "rev-vdW-DF2": 0.29, "RPBE": 0.76, "ωB97M-V": 0.32}, "agreement": "The slab's 4 methods with dispersion agree on the sign, and span 0.22 eV, or 110% of r²SCAN+rVV10's value. RPBE, without dispersion, has the same sign as r²SCAN+rVV10.", "zero_point_term_to_add_eV": {"r²SCAN+rVV10": 0.07}}, {"quantity": "reverse barrier", "definition": "The energy of the saddle less that of the path's end.", "eV": {"r²SCAN+rVV10": 1.52, "CCSD(T) on a cluster": 1.69, "HSE06-D3(BJ)": 1.66, "rev-vdW-DF2": 1.52, "RPBE": 2.07, "ωB97M-V": 1.59}, "agreement": "The slab's 4 methods with dispersion span 0.14 eV, or 9% of r²SCAN+rVV10's value.", "zero_point_term_to_add_eV": {"r²SCAN+rVV10": 0.01}}, {"quantity": "adsorption energy", "definition": "The energy of the adsorbed complex less that of the reactants apart. It's negative where the gas binds, before it reacts. Only places near the reacting sites were searched.", "eV": {"r²SCAN+rVV10": -0.78, "CCSD(T) on a cluster": -0.68, "HSE06-D3(BJ)": -0.74, "rev-vdW-DF2": -0.73, "RPBE": -0.46, "ωB97M-V": -0.7}, "agreement": "The slab's 4 methods with dispersion agree on the sign, and span 0.08 eV, or 10% of r²SCAN+rVV10's value. RPBE, without dispersion, has the same sign as r²SCAN+rVV10.", "zero_point_term_to_add_eV": {"r²SCAN+rVV10": 0.07}}, {"quantity": "reaction energy", "definition": "The energy of the path's end less that of the reactants apart. It's negative where the step releases energy. The product is the minimum in which this path ends, and may not be the lowest.", "eV": {"r²SCAN+rVV10": -1.31, "CCSD(T) on a cluster": -1.25, "HSE06-D3(BJ)": -1.23, "rev-vdW-DF2": -1.23, "RPBE": -1.31, "ωB97M-V": -1.27}, "agreement": "The slab's 4 methods with dispersion agree on the sign, and span 0.08 eV, or 6% of r²SCAN+rVV10's value. RPBE, without dispersion, has the same sign as r²SCAN+rVV10.", "zero_point_term_to_add_eV": {"r²SCAN+rVV10": 0.06}}, {"quantity": "reaction energy to the lowest product found", "definition": "The same equation's energy, to the lowest product found, which another step's search on this surface had reached, and DFT relaxed again here. No path to that product was calculated. This case's series take this value. Its route or site: by a relay. In it Si74 is bonded to F102, O77, O63 and O98; O78 is bonded to H91 and Si71; O90 is bonded to H103 and Si69; H91 is bonded to O78; F102 is bonded to Si74; H103 is bonded to O90.", "eV": {"r²SCAN+rVV10": -1.66, "CCSD(T) on a cluster": -1.59, "HSE06-D3(BJ)": -1.61, "rev-vdW-DF2": -1.58, "RPBE": -1.48, "ωB97M-V": -1.59}, "agreement": "The slab's 4 methods with dispersion agree on the sign, and span 0.08 eV, or 5% of r²SCAN+rVV10's value. RPBE, without dispersion, has the same sign as r²SCAN+rVV10."}], "rate_constants": {"about": "log₁₀ of rates in s⁻¹ over one saddle at one site, by harmonic transition-state theory. Each takes its method's energies, and r²SCAN+rVV10's quantum vibrations of the atoms that the zero-point terms cover, with those under 50 cm⁻¹ raised to that. The spread is that of the methods with dispersion. It isn't the whole error, since tunnelling, other paths, anharmonic motion and the other atoms' entropy are left out. None is given where a barrier is too low for the theory, or from a molecule that the method binds by under 3kT. They haven't been checked against measurements, and aren't rates of growth or etching.", "tables": [{"of": "From the gas over the saddle. It's for a free site and an ideal gas at 1 Torr, and holds while adsorbed molecules mostly desorb again. None is given where they would mostly fill the site.", "rates": [{"celsius": 250, "log10_per_second": {"r²SCAN+rVV10": -0.3, "CCSD(T) on a cluster": -2.5, "HSE06-D3(BJ)": -2.4, "rev-vdW-DF2": -1.1, "RPBE": -5.7, "ωB97M-V": -1.4}, "spread_in_decades": 2.2}, {"celsius": 600, "log10_per_second": {"r²SCAN+rVV10": 0.7, "CCSD(T) on a cluster": -0.7, "HSE06-D3(BJ)": -0.6, "rev-vdW-DF2": 0.2, "RPBE": -2.5, "ωB97M-V": 0.0}, "spread_in_decades": 1.4}]}, {"of": "From the adsorbed complex over the saddle. The molecule can desorb instead, so this doesn't rank gases by how readily they react.", "rates": [{"celsius": 25, "log10_per_second": {"r²SCAN+rVV10": -4.8, "CCSD(T) on a cluster": -7.0, "HSE06-D3(BJ)": -7.8, "rev-vdW-DF2": -5.4, "RPBE": -8.8, "ωB97M-V": -5.3}, "spread_in_decades": 3.0}, {"celsius": 250, "log10_per_second": {"r²SCAN+rVV10": 2.3, "CCSD(T) on a cluster": 1.0, "HSE06-D3(BJ)": 0.6, "rev-vdW-DF2": 1.9, "RPBE": 0.0, "ωB97M-V": 2.0}, "spread_in_decades": 1.7}, {"celsius": 600, "log10_per_second": {"r²SCAN+rVV10": 6.0, "CCSD(T) on a cluster": 5.2, "HSE06-D3(BJ)": 5.0, "rev-vdW-DF2": 5.8, "RPBE": 4.6, "ωB97M-V": 5.8}, "spread_in_decades": 1.0}]}, {"of": "Backwards from the path's end over the saddle.", "rates": [{"celsius": 25, "log10_per_second": {"r²SCAN+rVV10": -14.1, "CCSD(T) on a cluster": -17.0, "HSE06-D3(BJ)": -16.4, "rev-vdW-DF2": -14.1, "RPBE": -23.5, "ωB97M-V": -15.3}, "spread_in_decades": 2.9}, {"celsius": 250, "log10_per_second": {"r²SCAN+rVV10": -3.3, "CCSD(T) on a cluster": -5.0, "HSE06-D3(BJ)": -4.6, "rev-vdW-DF2": -3.3, "RPBE": -8.6, "ωB97M-V": -4.0}, "spread_in_decades": 1.7}, {"celsius": 600, "log10_per_second": {"r²SCAN+rVV10": 2.4, "CCSD(T) on a cluster": 1.4, "HSE06-D3(BJ)": 1.6, "rev-vdW-DF2": 2.4, "RPBE": -0.8, "ωB97M-V": 2.0}, "spread_in_decades": 1.0}]}]}, "notes": ["Where two minima follow each other on the path, the saddle between them wasn't located. They can differ in conformation or in bonding.", "Si74–O63 and O96–H97 parted between intermediate 1 and the path's end, along a rough scan that rose by 0.02 eV at most and stayed below the highest saddle."], "states": {"about": "All of these are r²SCAN+rVV10's, unless a key names another method. An atom's number is its place in the cell, and a bonded neighbour is any atom within about 1.3 times the sum of the covalent radii, which at a saddle can be a mere contact. Energies count from the surface before the step, with any arriving gas far away. An imaginary wavenumber is from DFT's curvature along a direction that the optimiser's model gave, so its size is a lower limit. Stiff vibrations are the harmonic ones above 1300 cm⁻¹, of the atoms around the reacting bonds alone. A slab's gap and edges are those of the whole thin slab at its k-points, surface states and underside included, so they aren't the material's own. Where a molecule has no bound empty level, its LUMO is a state of its box. The dipole is the whole cell's, and is positive where its positive end is on top.", "in_order": [{"state": "the surface before the step", "is": "a minimum", "lengths_Å": {"O63–H97": 3.87, "O96–H97": 0.97, "Si74–O63": 1.65}, "stiff_vibrations_per_cm": [3477, 3637], "bonded_neighbours_Å": {"O63": "Si48 1.62, Si74 1.65", "Si74": "O98 1.59, O77 1.61, O78 1.64, O63 1.65", "O96": "H97 0.97, Si72 1.63", "H97": "O96 0.97"}, "bader_charges_e": {"O63": -1.67, "Si74": 3.35, "O96": -1.46, "H97": 0.64}, "gap_eV": {"r²SCAN+rVV10": 6.22, "HSE06-D3(BJ)": 7.34}, "band_edges_from_the_vacuum_eV": {"r²SCAN+rVV10": {"highest_filled": -8.15, "lowest_empty": -1.93}, "HSE06-D3(BJ)": {"highest_filled": -9.09, "lowest_empty": -1.75}}, "dipole_e_Å": -0.49, "angles_deg": {"Si74–O63–Si48": 128}}, {"state": "the arriving gas", "is": "a molecule of HF", "lengths_Å": {"F102–H103": 0.92}, "stiff_vibrations_per_cm": [4095], "bonded_neighbours_Å": {"F102": "H103 0.92", "H103": "F102 0.92"}, "bader_charges_e": {"F102": -0.72, "H103": 0.72}, "homo_lumo_gap_eV": {"r²SCAN+rVV10": 9.73, "HSE06-D3(BJ)": 10.74}}, {"state": "the adsorbed complex", "is": "a minimum off the path, the lowest that was found with the gas whole, which may lie at another site", "energy_eV": -0.78, "lengths_Å": {"F102–H103": 0.97, "H103–O100": 1.54, "F102–H93": 1.75}, "stiff_vibrations_per_cm": [3132, 3477, 3872], "bonded_neighbours_Å": {"H93": "O92 0.97", "O100": "H101 0.98, Si79 1.64", "F102": "H103 0.97", "H103": "F102 0.97"}, "bader_charges_e": {"H93": 0.66, "O100": -1.47, "F102": -0.78, "H103": 0.74, "sum over the atoms from the gas": -0.04}, "gap_eV": {"r²SCAN+rVV10": 6.38, "HSE06-D3(BJ)": 7.52}, "dipole_e_Å": -0.44}, {"state": "the path's start", "is": "a minimum", "energy_eV": -0.61, "lengths_Å": {"Si74–F102": 3.51, "O96–H103": 1.7, "O63–H97": 2.72, "F102–H103": 0.96, "O96–H97": 0.98, "Si74–O63": 1.64}}, {"state": "the saddle", "is": "a saddle", "energy_eV": 0.2, "lengths_Å": {"Si74–F102": 1.73, "O96–H103": 0.99, "O63–H97": 1.55, "F102–H103": 1.76, "O96–H97": 1.05, "Si74–O63": 1.79}, "angles_deg": {"H103–F102–Si74": 98, "O63–Si74–F102": 88, "F102–H103–O96": 126, "H97–O96–H103": 100, "O96–H97–O63": 160, "Si74–O63–H97": 96}, "imaginary_wavenumber_per_cm": 217, "stiff_vibrations_per_cm": [1705, 2383, 3383, 3861], "bonded_neighbours_Å": {"O63": "Si48 1.65, Si74 1.79", "Si74": "O98 1.66, O78 1.69, O77 1.69, O63 1.79, F102 1.73", "O96": "H103 0.99, H97 1.05, Si72 1.71", "H97": "O96 1.05", "F102": "Si74 1.73", "H103": "O96 0.99"}, "bader_charges_e": {"O63": -1.63, "Si74": 3.35, "O96": -1.4, "H97": 0.68, "F102": -0.87, "H103": 0.69, "sum over the atoms from the gas": -0.18}, "gap_eV": {"r²SCAN+rVV10": 6.03, "HSE06-D3(BJ)": 7.13}, "dipole_e_Å": -0.34}, {"state": "intermediate 1", "is": "a minimum", "energy_eV": 0.13, "lengths_Å": {"Si74–F102": 1.69, "O96–H103": 1.01, "O63–H97": 1.57, "F102–H103": 2.29, "O96–H97": 1.04, "Si74–O63": 1.77}}, {"state": "the path's end", "is": "a minimum", "energy_eV": -1.31, "lengths_Å": {"Si74–F102": 1.59, "O96–H103": 0.96, "O63–H97": 0.97, "F102–H103": 2.12, "O96–H97": 1.81, "Si74–O63": 4.2}, "stiff_vibrations_per_cm": [3555, 3877, 3904], "bonded_neighbours_Å": {"O63": "H97 0.97, Si48 1.60", "Si74": "F102 1.59, O78 1.60, O98 1.61, O77 1.62", "O96": "H103 0.96, Si72 1.62", "H97": "O63 0.97", "F102": "Si74 1.59", "H103": "O96 0.96"}, "bader_charges_e": {"O63": -1.48, "Si74": 3.36, "O96": -1.45, "H97": 0.65, "F102": -0.87, "H103": 0.64, "sum over the atoms from the gas": -0.23}, "gap_eV": {"r²SCAN+rVV10": 6.3, "HSE06-D3(BJ)": 7.36}, "dipole_e_Å": -0.05}]}, "structures": {"about": "Positions in Å of the reacting groups and the atoms that hold them, with the vacuum along +z. The minima and saddles are r²SCAN+rVV10's. The slab is periodic in its plane, so two bonded atoms may be printed a cell apart.", "the path's start": "Si48 7.59 2.44 12.01; O63 7.12 2.77 13.54; Si72 8.27 6.36 14.72; Si74 7.37 1.80 14.83; O77 6.21 0.70 14.88; O78 8.75 0.95 14.86; O96 8.44 4.98 15.55; H97 7.70 4.36 15.67; O98 7.23 2.75 16.14; F102 9.85 3.25 16.85; H103 9.61 4.01 16.31", "the saddle": "Si48 7.56 2.46 12.09; O63 7.18 2.82 13.65; Si72 8.19 6.33 14.65; Si74 7.65 1.77 15.02; O77 6.34 0.72 14.78; O78 8.76 0.51 14.85; O96 7.56 4.84 15.19; H97 7.33 4.16 14.42; O98 7.06 2.38 16.44; F102 8.99 2.83 15.28; H103 8.09 4.25 15.78", "the path's end": "Si48 7.50 2.57 11.99; O63 6.68 3.25 13.18; Si72 8.28 6.12 14.68; Si74 8.05 0.62 16.16; O77 6.90 0.35 15.05; O78 9.51 0.27 15.62; O96 8.22 4.55 15.09; H97 7.18 3.65 13.91; O98 7.83 -0.21 17.52; F102 7.98 2.18 16.47; H103 8.25 4.23 15.99"}, "run_times": ["search for the lowest product with the learned potential PET-MAD and D3(BJ) (103 atoms): 666 s on 16 vCPUs (AMD EPYC).", "search for the step's paths with the learned potential PET-MAD and D3(BJ) (103 atoms): 3,588 s on 16 vCPUs (AMD EPYC).", "starts for a second search with the learned potential PET-MAD and D3(BJ) (103 atoms): 528 s on 8 vCPUs (AMD EPYC).", "searches for saddles and their ends with a learned potential, and not DFT (103 atoms): 81 s on one shared H100.", "single points on a second search's paths with the learned potential PET-MAD and D3(BJ) (103 atoms): 202 s on 4 vCPUs (AMD EPYC).", "r²SCAN+rVV10 relaxation, with the learned potential PET-MAD choosing the steps, 6 runs (101 to 103 atoms): 52 to 226 s each on 16 vCPUs (AMD EPYC, Intel Xeon).", "r²SCAN+rVV10 single point, with a search for lower electronic states, 10 runs (101 to 103 atoms): 55 to 93 s each on 16 vCPUs (AMD EPYC, Intel Xeon).", "r²SCAN+rVV10 relaxation of a molecule in the DFT code, with the learned potential PET-MAD choosing the steps (2 atoms): 11 s on 8 vCPUs (AMD EPYC).", "r²SCAN+rVV10 single point of a molecule in the DFT code, with a search for lower electronic states (2 atoms): 17 s on 8 vCPUs (AMD EPYC).", "r²SCAN+rVV10 search for saddles and their ends in the DFT code, with the learned potential PET-MAD choosing the steps (103 atoms): 1,147 s on 16 vCPUs (Intel Xeon).", "rev-vdW-DF2 single point, with a search for lower electronic states, 2 runs (101 to 103 atoms): 38 to 55 s each on 16 vCPUs (AMD EPYC, Intel Xeon).", "RPBE single point, with a search for lower electronic states, 2 runs (101 to 103 atoms): 26 to 33 s each on 16 vCPUs (AMD EPYC).", "HSE06-D3(BJ) single point, with a search for lower electronic states (103 atoms): 17 s on one H100.", "ωB97M-V single point, with a search for lower electronic states (103 atoms): 32 s on one H100.", "rev-vdW-DF2 single point of a molecule in the DFT code, with a search for lower electronic states (2 atoms): 9 s on 8 vCPUs (AMD EPYC).", "RPBE single point of a molecule in the DFT code, with a search for lower electronic states (2 atoms): 6 s on 8 vCPUs (AMD EPYC).", "HSE06-D3(BJ) single point of a molecule in the DFT code, with a search for lower electronic states (2 atoms): 12 s on 8 vCPUs (AMD EPYC).", "ωB97M-V single point of a molecule in the DFT code, with a search for lower electronic states (2 atoms): 30 s on 8 vCPUs (AMD EPYC).", "HSE06-D3(BJ) single point, with a search for lower electronic states (101 atoms): 164 s on 16 vCPUs (AMD EPYC).", "ωB97M-V single point, with a search for lower electronic states (101 atoms): 512 s on 16 vCPUs (AMD EPYC).", "rev-vdW-DF2 single points on 3 structures in the DFT code, with a search for lower electronic states (103 atoms): 151 s on 16 vCPUs (AMD EPYC).", "RPBE single points on 3 structures in the DFT code, with a search for lower electronic states (103 atoms): 97 s on 16 vCPUs (AMD EPYC).", "HSE06-D3(BJ) single points on 3 structures in the DFT code, with a search for lower electronic states (103 atoms): 35 s on one H200.", "ωB97M-V single points on 3 structures in the DFT code, with a search for lower electronic states (103 atoms): 61 s on one H200.", "r²SCAN+rVV10 force constants by finite differences in the DFT code, 4 runs (101 to 103 atoms): 531 to 989 s each on 16 vCPUs (AMD EPYC).", "r²SCAN+rVV10 force constants by finite differences in the DFT code (2 atoms): 25 s on 8 vCPUs (AMD EPYC).", "single points of a molecule or a capped cluster in HSE06-D3(BJ), ωB97M-V, r²SCAN+rVV10, in a triple-zeta basis, in the DFT code, 7 runs (2 to 20 atoms): 3 to 37 s each on 8 vCPUs (AMD EPYC, AMD EPYC 9755, Intel Xeon).", "CCSD(T) of a molecule or a capped cluster in a triple-zeta basis, with MP2 in a quadruple-zeta one, in the DFT code, 6 runs (16 to 20 atoms): 67 to 158 s each on 16 vCPUs (AMD EPYC, AMD EPYC 9755).", "CCSD(T) of a molecule or a capped cluster in a triple-zeta basis, with MP2 in a quadruple-zeta one, in the DFT code (2 atoms): 4 s on 8 vCPUs (AMD EPYC)."]}